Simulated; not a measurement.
{"formula": "C6H8BKN4", "space_group": "Cmc2_1", "property": "refractive index and optical absorption", "method": {"name": "r²SCAN+rVV10 by independent particles, moved to HSE06's gap, without excitons, local fields, phonons or spin–orbit coupling", "program": "dft", "known_error": "In our tests on 54 crystals with direct gaps over 1.2 eV, it missed the refractive index measured below the gap by 3% on average, while Abbe numbers were about a quarter too high, and absorption near the edge was often only half the measured."}, "notes": ["Local fields would lower the index and the absorption most for light polarised perpendicular to its layers. In our tests on four layered semiconductors, that index less the one within the layers was 0.2 to 0.6 too high, so a large birefringence may be half the real one, and a small one many times too small or of the wrong sign.", "Coordinates of k are in the reciprocal axes of the conventional cell.", "The remaining notes are on the crystal's structure and ground state.", "The gap in r²SCAN+rVV10 is typically 20 to 30% too narrow, by our tests."], "values": {"refractive_index_at_long_wavelengths": 1.68, "electronic_permittivity": 2.82, "refractive_index_at_589_nm": 1.71, "refractive_index_at_589_nm_by_polarisation": {"along a": 1.71, "along b": 1.72, "along c": 1.68}, "birefringence_at_long_wavelengths": 0.038, "birefringence_at_589_nm": 0.04, "abbe_number": 36, "onset_of_direct_absorption_at_1_per_μm_eV": 5.87, "onset_above_band_gap_eV": 0.11, "onset_of_direct_absorption_at_10_per_μm_eV": 5.97, "direct_absorption_at_589_nm_per_μm": 0, "efficiency_of_an_ideal_solar_cell_0.5_μm_thick_by_direct_absorption_percent": 0.0}, "structure": {"cell": {"a": 16.844, "b": 5.745, "c": 8.62}, "sites": [["K", "4a", 0, 0.0418, -0.0046], ["B", "4a", 0, 0.4872, 0.2285], ["C", "8b", 0.1271, 0.434, 0.8969], ["C", "8b", 0.161, 0.1023, 0.7881], ["C", "8b", 0.1828, 0.2571, 0.9065], ["N", "8b", 0.0759, 0.3821, 0.7812], ["N", "8b", 0.0966, 0.1778, 0.7126], ["H", "4a", 0, 0.2953, 0.2868], ["H", "4a", 0, 0.4811, 0.0885], ["H", "8b", 0.12, 0.4101, 0.4655], ["H", "8b", 0.189, 0.059, 0.2539], ["H", "8b", 0.2322, 0.2453, 0.9856]], "relaxed_in": "r²SCAN+rVV10", "starting_structure": "a measured one from the Crystallography Open Database"}, "ground_state": {"method": "r²SCAN+rVV10", "program": "dft", "energy_above_hull_meV_per_atom": 253, "magnetic_order": "none"}, "notes_on_the_results": {"notes": ["Every transition is moved up by 0.87 eV, which makes the least direct gap 5.83 eV, as in HSE06. The band gap in HSE06 is 5.76 eV, and without phonons nothing is absorbed between the two.", "The transition across r²SCAN+rVV10's least direct gap, at the zone-boundary point k = (1, 0, 0), is forbidden or nearly so: its Kane energy 2|p|²/m is under 0.01 eV. The first transition at that point whose mean Kane energy is 1 eV or more lies 0.12 eV higher.", "The polarisations' onsets lie close together: their spread, from where one reaches 1 per μm to where all do, is 0.08 eV.", "Up to 13 eV, the mean ε₂, smoothed, has peaks of 5.0 at 6.5 eV, 3.4 at 7.7 eV, 1.6 at 9.3 eV and 2.3 at 11.8 eV.", "The onsets share the error of HSE06's gap. In our tests on crystals other than halides to which it gave 4 to 6 eV, HSE06 missed 14 measured band gaps by 0.4 eV on average, nearly always too narrow, and 28 edges of absorption by as much, either way.", "The remaining notes are on the crystal's structure and ground state.", "Its volume ends 5% smaller than in the measured structure from which it began. The calculation leaves out thermal and zero-point expansion."]}, "run_times": {"this_property": ["HSE06 single point with band energies (40 atoms, 36 k-points, bands at 4 k-points): 53 s on 16 vCPUs (AMD EPYC).", "r²SCAN+rVV10 single point with independent-particle optics, 2 runs (40 atoms, 48 k-points): 24 s (1 k-point for the optics, 67 empty bands) and 2.6 min (100 empty bands) on 16 vCPUs (AMD EPYC).", "Together these used 63 vCPU-minutes."]}}